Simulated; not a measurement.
{"formula": "HfRhPdAu", "space_group": "Pmmm", "property": "orbital make-up of the electronic states", "method": {"name": "r²SCAN, with Löwdin's projections of the states", "program": "our DFT code", "known_error": "In our tests on 61 crystals, our DFT code and VASP agreed within 0.05 eV on a centre and 1 point on a share nine times in ten, but another choice of orbitals often changes a share by 10 to 60% of itself, and typically moves a centre by 0.1 eV, or by 0.3 for an early metal's d and 0.7 for a metal's p."}, "notes": ["Our DFT code projects the states on free atoms' orbitals, made orthogonal by Löwdin's method, and our own script averages over energy, so counts and shares are approximate.", "A shell's centre is the mean energy of the middle 80% of its filled states, over all its element's atoms, and its marks are the means around their 10% and 90% points. Its count includes its share of the bonds, so a formally empty shell has one too.", "Energies are from the Fermi level, and states are counted down to −12 eV, or −17 for Hf 5d. A shell may have gaps between its marks, so its centre is a mean and needn't be a level. Weight in a distant band can pull a mark far out, and the centre too.", "Densities of states are of both spins, and are converged to about 5%, except beside narrow peaks and in dips. Those at the Fermi level are averaged over about 0.1 eV, so beside a steep edge they take in its tail.", "These states are calculated without spin–orbit coupling, which would split Au 5d and Hf 5d."], "caution": "Some of these results are doubtful; see the notes after them.", "values": {"filled_shells": {"Hf 5d": {"electrons_per_atom": 2.8, "centre_eV": -4.14, "lower_mark_eV": -6.9, "upper_mark_eV": -1.7}, "Rh 4d": {"electrons_per_atom": 8.4, "centre_eV": -3.13, "lower_mark_eV": -5.7, "upper_mark_eV": -1.6}, "Pd 4d": {"electrons_per_atom": 9.3, "centre_eV": -4.13, "lower_mark_eV": -6.4, "upper_mark_eV": -2.3}, "Au 5d": {"electrons_per_atom": 9.5, "centre_eV": -5.96, "lower_mark_eV": -7.0, "upper_mark_eV": -3.3}}, "states_at_the_fermi_level_per_eV_per_atom": 0.13, "mean_states_per_eV_per_atom_in_ranges_from_the_fermi_level": {"−1.5 to 0 eV": 0.22, "−0.3 to 0 eV": 0.062, "0 to 0.3 eV": 0.27, "0 to 1.5 eV": 0.99}, "shares_at_the_fermi_level_percent": {"Hf 5d": 24, "Pd 4d": 15, "Rh 4d": 7, "Au 5d": 5, "the rest": 49}, "states_at_the_fermi_level_per_eV_per_atom_of_its_element": {"Hf 5d": 0.13, "Rh 4d": 0.035, "Pd 4d": 0.076, "Au 5d": 0.027}}, "structure": {"cell": {"a": 3.82, "b": 4.001, "c": 4.207}, "sites": [["Hf", "1a", 0, 0, 0], ["Rh", "1f", 0.5, 0.5, 0], ["Pd", "1d", 0.5, 0, 0.5], ["Au", "1g", 0, 0.5, 0.5]], "relaxed_in": "r²SCAN", "starting_structure": "a calculated one from the Alexandria database"}, "ground_state": {"method": "r²SCAN", "program": "our DFT code", "energy_above_hull_meV_per_atom": 0, "magnetic_order": "none"}, "notes_on_the_results": {"notes": ["Within 1.5 eV of the Fermi level the density of states, per eV and atom and averaged over about 0.1 eV, is highest (1.52) at +0.70 eV. Within 1.5 eV of the Fermi level it is lowest (0.041) at −0.45 eV.", "The rest of the states lies in shells that aren't named, such as most elements' outer s, or in no orbital, as between the atoms. At the Fermi level it is so large that the named shells are a poor description. Most metals' empty p shells aren't projected on, so their neighbours' counts and shares take in part of that weight.", "The remaining notes are on the crystal's structure and ground state.", "Spin–orbit coupling takes the ground state's density of states at the Fermi level from 0.13 to 0.10 per eV per atom."]}, "run_times": {"this_property": ["Our DFT code, r²SCAN single point with density of states (4 atoms, 9×9×9 k-mesh, 4,352-point k-mesh for the density of states): 41 s on 4 vCPUs (AMD EPYC)."]}}